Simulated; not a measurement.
{"formula": "CdZn3Se4", "space_group": "P-4m2", "property": "point defect", "of": {"defect": "Se vacancy", "site": ["Se", "2g", 0, 0.5, 0.1432]}, "method": {"name": "DD-RSH-CAM supercell at one k-point, with the atoms held where r²SCAN+rVV10 left them after a search in PBEsol, and corrected for its size", "program": "VASP 6.6.1, with our DFT code for the band gap and the permittivities, and pydefect 0.10.1 for the correction", "known_error": "Seven anion vacancies' levels were 0.2 eV from measured ones on average."}, "notes": ["The remaining notes are on the crystal's structure and ground state.", "The gap in r²SCAN+rVV10 is typically 20 to 30% too narrow, by our tests."], "caution": "Some of these results are doubtful; see the notes after them.", "values": {"host_band_gap_eV": 2.69, "stable_charges": [2, 0], "further_charges_may_be_stable": true, "transition_levels": [{"charges": "+2/0", "above_valence_band_eV": 1.11, "below_conduction_band_eV": 1.58}]}, "structure": {"cell": {"a": 4.051, "c": 11.604}, "sites": [["Cd", "1a", 0, 0, 0], ["Zn", "1d", 0, 0, 0.5], ["Zn", "2f", 0.5, 0.5, 0.2616], ["Se", "2g", 0, 0.5, 0.1432], ["Se", "2g", 0, 0.5, 0.6192]], "relaxed_in": "r²SCAN+rVV10", "starting_structure": "a calculated one from the Alexandria database"}, "ground_state": {"method": "r²SCAN+rVV10", "program": "our DFT code", "energy_above_hull_meV_per_atom": 10, "magnetic_order": "none"}, "notes_on_the_results": {"notes": ["Charges from +2 to 0 were calculated, in a supercell of 64 atoms whose images lie 11.5 Å apart. There, at one mean-value k-point, away from Γ, VASP relaxed eight defect structures with PBEsol, and then, with r²SCAN+rVV10, the best at each charge that the defect held. A relaxation stops, often at its first step in the second functional, once it is predicted to gain under 4 meV more in the first or 8 meV in the second, and that gain is counted. One that runs out of steps may have up to 50 meV left. The size correction (after Kumagai and Oba) uses a static permittivity of 9.5 to 9.6 by axis. Of two sites it is on the one that is lowest at a charge of +2, by 0.02 eV in PBEsol. Its other charges were started only there, and on another site its levels may differ.", "VASP then ran DD-RSH-CAM on three of the defect's structures and on the perfect cell, with the atoms held. Those are the states that were stable in r²SCAN or might become so, and the hybrid hasn't tested any other charge. The valence-band top is the perfect cell's highest level, moved by r²SCAN's step from its k-point to the true top, and the gap of 2.7 eV is DD-RSH-CAM's by our DFT code. DD-RSH-CAM's share of exact exchange falls from 100% at short range to 16% at long range, which is the inverse of the crystal's electronic permittivity, and is half way between at 0.4 Å.", "As the Fermi level rises through the gap, the defect's charge goes from +2 to 0. (+2/0) lies 1.11 eV above the valence-band top and 1.58 eV below the conduction-band bottom. It takes more than one electron at once (negative U), and there the charge +1 lies 0.27 eV higher. No negative state was found to be stable in the gap.", "Counting from the valence-band top, the study from r²SCAN+rVV10's energies, in HSE06's gap of 2.1 eV, has (+2/0) at 0.71 eV. That puts (+2/0) 1.40 eV below HSE06's conduction-band bottom.", "At a charge of +2, its 2 nearest Zn (at first 2.45 Å away) move about 0.6 Å outwards, and its 2 nearest Cd (at first 2.62 Å away) move about 0.5 Å outwards. At a charge of 0, its 2 nearest Zn (at first 2.45 Å away) move by 0.3 to 0.5 Å outwards, and its 2 nearest Cd (at first 2.62 Å away) move about 0.75 Å inwards.", "No run was made at a negative charge, since the search stops where PBEsol shows no level of the defect's own for more electrons, so such a state isn't ruled out. Not every starting structure settled in the search for a distortion that traps an electron at a charge of +2, so a lower state at a charge of +1 may have been missed."]}, "run_times": {"this_property": ["Our DFT code, r²SCAN DFPT permittivity and Born charges with their ground state (8 atoms, 100 k-points, 324-point k-mesh for the density and further k-points of its own for the field's response): 48 s on 16 vCPUs (AMD EPYC).", "Our DFT code, RPA@r²SCAN dielectric matrix at one q-point with its ground state (8 atoms, 4 k-points, 795 empty bands, 150 eV screening cutoff): 15 s on 16 vCPUs (AMD EPYC).", "Our DFT code, DD-RSH-CAM single point (8 atoms, 50 k-points): 56 s on 16 vCPUs (AMD EPYC).", "Our DFT code, r²SCAN single point, 2 runs (8 atoms): 9 s (50 k-points) and 14 s (196 k-points) on 4 vCPUs (AMD EPYC).", "Our DFT code, r²SCAN single point with band energies, 3 runs (8 atoms): from 7 s (50 k-points, bands at 3 k-points) to 16 s (50 k-points, bands at 58 k-points) on 4 vCPUs (AMD EPYC), summing to 33 s.", "Our DFT code, HSE06 single point (8 atoms, 50 k-points): 25 s on 16 vCPUs (AMD EPYC).", "Our DFT code, r²SCAN DFPT Γ-point phonons, permittivity and Born charges with their ground state (8 atoms, 100 k-points, 324-point k-mesh for the density and further k-points of its own for the field's response): 54 s on 16 vCPUs (AMD EPYC).", "pydefect, finite-size charge corrections, 9 runs: 2 to 3 s each on 4 vCPUs (AMD EPYC), summing to 26 s.", "Its runs, timed or not, include those on the perfect crystal, and the semilocal search for the defect's structures."]}}